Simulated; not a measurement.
{"formula": "Cs3RbK2Bi2", "space_group": "P3m1", "property": "spin–orbit splittings at the band edges", "method": {"name": "r²SCAN with spin–orbit coupling", "program": "dft", "known_error": "In our tests on 11 semiconductors with no atom heavier than tellurium, r²SCAN's split-off energies were typically 5% under the measured ones (in Carrier and Wei, arXiv:cond-mat/0403409), while its gaps are usually too narrow, and its spin splittings have had only one test against measurement (Sakano et al., arXiv:1205.3005)."}, "notes": ["The bands, and so the gap, were made self-consistent with spin–orbit coupling, with no atom moved.", "The ground state's gap with the coupling is from another run, whose band edges were sought in another way.", "The remaining notes are on the crystal's structure and ground state.", "Without spin–orbit coupling, the gap in r²SCAN+rVV10 of a compound of Pb, Bi or Po can be far wider than the real one, as it is in PbTe and Bi₂Te₃.", "With spin–orbit coupling a gap in r²SCAN+rVV10 is usually too narrow, so it needn't be nearer the real one than the gap without."], "caution": "Some of these results are doubtful; see the notes after them.", "values": {"r²SCAN_gap_without_the_coupling_eV": 0.35, "r²SCAN_gap_with_the_coupling_eV": 0.08, "valence_top_at": "Γ", "conduction_bottom_at": "Γ", "valence_spin_splitting_meV": 0, "valence_spin_splitting_coefficient_α_eV_Å": "under 0.05", "conduction_spin_splitting_meV": 0, "conduction_spin_splitting_coefficient_α_eV_Å": "under 0.05"}, "structure": {"cell": {"a": 6.277, "c": 11.902}, "sites": [["Cs", "1a", 0, 0, 0], ["Cs", "1a", 0, 0, 0.3307], ["Cs", "1b", "1/3", "2/3", 0.5007], ["Rb", "1b", "1/3", "2/3", 0.8326], ["K", "1c", "2/3", "1/3", 0.1581], ["K", "1c", "2/3", "1/3", 0.6725], ["Bi", "1a", 0, 0, 0.6694], ["Bi", "1b", "1/3", "2/3", 0.1616]], "relaxed_in": "r²SCAN+rVV10", "starting_structure": "a calculated one from the Open Quantum Materials Database"}, "ground_state": {"method": "r²SCAN+rVV10", "program": "dft", "energy_above_hull_meV_per_atom": 20, "magnetic_order": "none"}, "notes_on_the_results": {"notes": ["In so narrow a gap the coupling may have inverted the bands, which this calculation doesn't check.", "Without the coupling, neither edge is a threefold level that lies clear of the other bands, so no split-off energy is given.", "Spins at the valence edge: the band's two branches lie within 1 meV of each other. Near Γ they have no splitting that is linear in k, or one with a coefficient under 0.05 eV Å.", "Spins at the conduction edge: the band's two branches lie within 1 meV of each other. Near Γ they have no splitting that is linear in k, or one with a coefficient under 0.05 eV Å. The fit gives about 0.034, which is too small to be resolved here.", "The remaining notes are on the crystal's structure and ground state.", "Spin–orbit coupling takes the ground state's density of states at the Fermi level from 0.00 to 0.22 per eV per atom."]}, "run_times": {"this_property": ["r²SCAN single point, 2 runs (8 atoms): 10 s (36 k-points) and 19 s (144 k-points) on 4 vCPUs (Intel Xeon).", "r²SCAN single point with band energies (8 atoms, 75 k-points, bands at 68 k-points): 14 s on 16 vCPUs (Intel Xeon).", "r²SCAN single point with band energies (8 atoms, 75 k-points, bands at 21 k-points): 24 s on 4 vCPUs (Intel Xeon).", "r²SCAN+SOC single point with band energies (8 atoms, 75 k-points, with a search for the band edges over many further k-points): 32 s on 16 vCPUs (Intel Xeon).", "Together these used 16 vCPU-minutes."]}}